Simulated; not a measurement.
{"formula": "BaPd2SnSe4", "space_group": "I-42m", "property": "Bader charges", "method": {"name": "r²SCAN+rVV10, with Bader's analysis of the density", "program": "our DFT code", "known_error": "In our tests on over 100 crystals, our DFT code's and VASP's mean charges of an element differed by 0.01 e in the median, and by about 0.3 e at most, in perchlorates, where our DFT code's match a calculation with all the electrons."}, "notes": ["A Bader charge is not an oxidation state: in a salt it's usually smaller, and in an alloy it also counts how the atoms share the space.", "Our own script averages the atoms' charges, and gives any maximum of the density on a bond between two like atoms of a non-metal or metalloid to those atoms.", "Electrons between the atoms, as in an electride, count as an atom's unless the density has a maximum there.", "The values leave out spin–orbit coupling."], "values": {"mean_charges_e": {"Ba": 1.46, "Pd": 0.08, "Sn": 1.16, "Se": -0.7}, "mean_basin_volumes_Å3": {"Ba": 25.7, "Pd": 23.2, "Sn": 20.7, "Se": 27.8}}, "structure": {"cell": {"a": 6.985, "c": 8.361}, "sites": [["Ba", "2a", 0, 0, 0], ["Pd", "4d", 0, 0.5, 0.25], ["Sn", "2b", 0, 0, 0.5], ["Se", "8i", 0.2075, 0.2075, 0.3093]], "relaxed_in": "r²SCAN+rVV10", "starting_structure": "a calculated one from the Alexandria database"}, "ground_state": {"method": "r²SCAN+rVV10", "program": "our DFT code", "energy_above_hull_meV_per_atom": 113, "magnetic_order": "none"}, "run_times": {"this_property": ["Our DFT code, r²SCAN+rVV10 single point with Bader charges (8 atoms, 432 k-points): 53 s on 4 vCPUs (Intel Xeon)."]}}